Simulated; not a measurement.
{"subject": "Segregation of Ru in place of Al to the Σ3 (111)[1-10] symmetric tilt boundary of NiAl (CsCl type)", "series": ["Guests in place of Al at the Σ3 (111)[1-10] symmetric tilt boundary of NiAl (CsCl type), in which the guest changes", "Ru in place of Al at the grain boundaries of NiAl (CsCl type), in which the boundary changes"], "method": "Plane-wave PAW r²SCAN, at a cutoff of 480 eV, with no spin–orbit coupling, zero-point energy or entropy. The periodic cell has 128 sites and one guest for every 0.57 nm² of the boundary, 8.1 Å from its images. Its size is fixed, and its second boundary, whose atoms are held, is 13.6 Å away. The learned potential PET-MAD proposed forms at the boundary from 30 starts. r²SCAN relaxed 3 of those forms, mostly the likeliest to be lowest. The perfect crystal, in a cell of 128 sites, was searched likewise. Throughout, the perfect crystal included, the guest replaces one Al atom. It may prefer another sort of site, which isn't compared here. A guest beside a vacancy wasn't tried, and a large one may lie lower there. Relaxations ran to 0.015 eV/Å, looser than the program's default, on 6 k-points with a Gaussian smearing of 0.25 eV. Each energy is a single point on 35 k-points, at a smearing of 0.15 eV, with a search for lower electronic states, extrapolated to no smearing. In those the program solves a few k-points and interpolates to the rest, which isn't its default, and the search's trials take a coarser mesh. The other cells' meshes are about as dense. The other methods are such single points on r²SCAN's lowest structures, scaled to their own volume of NiAl: PBEsol (360 eV, lengths × 0.9993) and RPBE (360 eV, lengths × 1.0186). Neighbours are an element's atoms up to 1.25 times as far as its nearest. A segregation energy is a form's energy less that of the guest's lowest form in the perfect crystal, so a negative one means that the boundary binds it. Whether the guest would dissolve or precipitate isn't tested.", "known_errors": "In our tests on 6 cases in conducting compounds, twice the area moved the lowest segregation energy by 0.03 eV on average (3% of the mean size, and at most 0.05 eV), and the change in the work of separation by 0.02 eV on average (2% of the mean size, and at most 0.03 eV). Harder searches on other potentials found a form over 0.05 eV lower, in the bulk or at the boundary, in 1 of 20 random cases, and on the faces in 1 of 20. The wider cells were of NiAl, RuAl and TiN, the searches were in those, ZrN and TaN, and neither had a silicide or an antisite.", "lab_check": "Too few measurements could be compared to pass or fail our segregation energies in conducting compounds. Against the only one, a loosely measured free energy in NiAl, r²SCAN bound the guest too strongly, by 438% of the measured size.", "clean_boundary": {"method": "r²SCAN", "crystal": "CsCl type", "sigma": 3, "disorientation_deg": 60.0, "energy_J_m2": 0.834, "excess_volume_A": 0.34, "work_of_separation_J_m2": 3.69, "roomiest_hole_radius_A": 1.94, "roomiest_hole_radius_in_the_bulk_A": 1.6, "repeat_in_coincidence_cells": 1, "found_by": "A search of 665 trials on interatomic potentials, ranked by the learned PET-MAD, varied the grains' slide, the boundary's number of atoms and its repeat, at the crystal's composition. r²SCAN relaxed the lowest candidates, and this is the lowest of those that ended soundly, or the simplest that ties with it."}, "in_the_perfect_crystal": [{"form": "in place of Al", "r²SCAN": {"site_without_the_guest": {"neighbours": "8 Ni at a mean 2.48 Å and 6 Al at a mean 2.86 Å", "Voronoi_volume_A3": 11.7}, "guest_to_neighbours_A": {"Ni": [2.56, 2.56, 2.56, 2.56, 2.56, 2.56, 2.56, 2.56], "Al": [2.78, 2.78, 2.78, 2.79, 2.79, 2.79]}, "guest_Voronoi_volume_A3": 12.3, "largest_move_of_the_host_A": 0.08, "guest_Bader_charge_e": -0.86, "guest_Hirshfeld_moment_muB": 0.0}, "PBEsol": {"guest_Hirshfeld_moment_muB": 0.0}, "RPBE": {"guest_Hirshfeld_moment_muB": 0.0}}], "at_the_boundary": [{"form": "in place of Al, on the plane (the roomiest site)", "such_places_per_nm2": 7.04, "r²SCAN": {"site_without_the_guest": {"neighbours": "8 Ni at a mean 2.61 Å and 6 Al at a mean 2.93 Å", "Voronoi_volume_A3": 14.0}, "guest_to_neighbours_A": {"Ni": [2.62, 2.62, 2.62, 2.62, 2.62, 2.62, 2.62, 2.62], "Al": [2.86, 2.86, 2.86, 2.86, 2.86, 2.86]}, "guest_Voronoi_volume_A3": 13.6, "largest_move_of_the_host_A": 0.08, "guest_Bader_charge_e": -0.51, "guest_Hirshfeld_moment_muB": 0.0, "segregation_energy_eV": -0.62}, "PBEsol": {"guest_Hirshfeld_moment_muB": 0.0}, "RPBE": {"guest_Hirshfeld_moment_muB": 0.0}}, {"form": "in place of Al, 0.8 Å from the plane", "such_places_per_nm2": 14.08, "r²SCAN": {"site_without_the_guest": {"neighbours": "7 Ni at a mean 2.46 Å and 7 Al at a mean 3.01 Å", "Voronoi_volume_A3": 12.8}, "guest_off_that_site_A": 0.95, "guest_to_neighbours_A": {"Ni": [2.45, 2.46, 2.46, 2.85, 2.85, 2.85, 3.01, 3.01, 3.01], "Al": [2.56, 2.57, 2.57, 2.57]}, "guest_Voronoi_volume_A3": 13.2, "largest_move_of_the_host_A": 0.13, "guest_Bader_charge_e": -1.45, "guest_Hirshfeld_moment_muB": 0.0, "segregation_energy_eV": -0.49}}, {"form": "in place of Al, 3.5 Å from the plane (the tightest site)", "such_places_per_nm2": 14.08, "r²SCAN": {"site_without_the_guest": {"neighbours": "8 Ni at a mean 2.47 Å and 6 Al at a mean 2.88 Å", "Voronoi_volume_A3": 11.6}, "guest_to_neighbours_A": {"Ni": [2.38, 2.52, 2.53, 2.53, 2.53, 2.59, 2.6, 2.6], "Al": [2.74, 2.74, 2.74, 2.88, 2.88, 2.89]}, "guest_Voronoi_volume_A3": 12.1, "largest_move_of_the_host_A": 0.1, "guest_Bader_charge_e": -0.84, "guest_Hirshfeld_moment_muB": 0.0, "segregation_energy_eV": 0.0}}], "lowest_form": {"segregation_energy_eV": {"r²SCAN": -0.62, "PBEsol": -0.54, "RPBE": -0.47}, "agreement": "The methods agree on the sign. In r²SCAN, PBEsol and RPBE the boundary binds the guest. They span 0.15 eV, or 24% of the largest."}, "cohesion": {"method": "The cell is parted at the weakest cut that was found for the clean boundary (others may be as weak) by 13 Å of vacuum, with a dipole correction, and relaxed. The change in the work of separation is the guest's energy on the faces less that in its lowest form at the boundary (Rice and Wang's measure), so a positive one strengthens it and a negative one embrittles it. This is ideal brittle parting, with no plasticity, and it matters only as far as the guest gathers there. r²SCAN relaxed 4 of the potential's forms on the faces.", "lab_check": "Too few measurements could be compared to pass or fail our changes to cohesion in conducting compounds. r²SCAN had the right sign for 0 of 2 guests that mechanical tests find to strengthen NiAl's boundaries, or for 2 of 2 with the guest left where the cut finds it. No other compound was checked.", "doubts": ["Some of these results are doubtful; see the notes after them."], "with_the_guest_in_its_lowest_form_on_or_just_under_either_face": {"form": "in place of Al, 1.3 Å beneath the outermost plane of a face that ends in Al", "r²SCAN": {"site_without_the_guest": {"neighbours": "7 Ni at a mean 2.48 Å and 6 Al at a mean 2.86 Å", "Voronoi_volume_A3": 13.1}, "guest_to_neighbours_A": {"Ni": [2.45, 2.45, 2.45, 2.65, 2.69, 2.69, 2.69], "Al": [2.58, 2.58, 2.58, 3.0, 3.0, 3.0]}, "guest_Voronoi_volume_A3": 13.7, "largest_move_of_the_host_A": 0.13, "guest_Bader_charge_e": -1.02, "guest_Hirshfeld_moment_muB": 0.0, "change_in_work_function_eV": -0.28, "segregation_energy_eV": -0.82}, "PBEsol": {"guest_Hirshfeld_moment_muB": 0.0}, "RPBE": {"guest_Hirshfeld_moment_muB": 0.0}, "change_in_work_of_separation_eV_per_guest": {"r²SCAN": -0.2, "PBEsol": -0.17, "RPBE": -0.26}, "at_this_coverage": {"r²SCAN": {"J_m2": -0.06, "percent_of_the_clean_work": -1.5}}, "agreement": "The methods agree on the sign. In r²SCAN, PBEsol and RPBE it lowers the work of separation of the boundary. They span 0.09 eV, or 35% of the largest."}, "with_the_guest_left_where_that_cut_finds_it": {"form": "in place of Al, in the outermost plane of a face that ends in Al", "r²SCAN": {"site_without_the_guest": {"neighbours": "4 Ni at a mean 2.48 Å and 3 Al at a mean 2.79 Å"}, "guest_to_neighbours_A": {"Ni": [2.49, 2.49, 2.49, 2.49], "Al": [2.76, 2.76, 2.77]}, "largest_move_of_the_host_A": 0.06, "guest_Bader_charge_e": -0.34, "guest_Hirshfeld_moment_muB": 1.84, "change_in_work_function_eV": -0.13, "segregation_energy_eV": 0.22}, "PBEsol": {"guest_Hirshfeld_moment_muB": 0.87}, "RPBE": {"guest_Hirshfeld_moment_muB": 1.37}, "change_in_work_of_separation_eV_per_guest": {"r²SCAN": 0.84, "PBEsol": 1.18, "RPBE": 0.81}, "at_this_coverage": {"r²SCAN": {"J_m2": 0.24, "percent_of_the_clean_work": 6.4}}, "agreement": "The methods agree on the sign. In r²SCAN, PBEsol and RPBE it raises the work of this parting, which isn't the easiest. They span 0.37 eV, or 31% of the largest."}, "notes_on_the_results": {"doubts": ["So its faces are metastable, and the value of a guest that disturbs them is unsure by up to about 0.7 eV."]}}, "structure": {"about": "The lowest form at the boundary, relaxed in r²SCAN, in Å, from the guest outwards. The boundary is normal to z.", "cell": [[8.1, 0.0, 0.0], [4.05, 7.015, 0.0], [0.0, 0.0, 27.127]], "atoms": "Ru 0.00 0.00 0.00; Ni 0.00 0.00 2.62; Ni 0.00 0.00 -2.62; Ni -2.03 1.17 1.17; Ni 0.00 -2.34 1.17; Ni 0.00 -2.34 -1.17; Ni -2.03 1.17 -1.17; Ni 2.03 1.17 -1.17; Ni 2.03 1.17 1.17; Al 0.00 2.30 -1.69; Al 1.99 -1.15 1.69; Al 0.00 2.30 1.69; Al 1.99 -1.15 -1.69; Al -2.00 -1.15 1.69; Al -2.00 -1.15 -1.69; Al 4.05 0.00 0.00; Al 2.03 3.51 0.00; Al 2.03 1.17 3.52; Al 2.03 1.17 -3.52; Al 0.00 -2.34 3.52; Al -2.03 1.17 3.52; Al 0.00 -2.34 -3.52; Al -2.03 1.17 -3.52; Ni -4.05 -0.01 2.58; Ni -2.04 -3.50 2.58; Ni -2.04 -3.50 -2.58; Ni -4.05 -0.01 -2.58; Ni -4.05 -2.34 1.18; Ni -4.05 -2.34 -1.18; Ni 0.00 2.34 -4.27; Ni 2.03 -1.17 -4.27; Ni 2.03 -1.17 4.27; Ni 0.00 2.34 4.27; Ni -2.03 -1.17 4.27; Ni -2.03 -1.17 -4.27; Al 4.05 2.34 -1.77; Al 4.05 2.34 1.77; Al 0.00 0.00 5.11; Al 0.00 0.00 -5.11; Al -4.05 -2.34 3.51; Al -4.05 -2.34 -3.51; Ni 4.05 2.34 4.29; Ni 4.05 2.34 -4.29; Ni 2.02 1.17 5.97; Ni 2.02 1.17 -5.97; Ni -2.03 1.17 5.97; Ni 0.00 -2.34 5.97; Ni -0.01 -2.34 -5.97; Ni -2.03 1.17 -5.97; Al 4.05 0.00 -5.11; Al 2.02 3.51 5.11; Al 4.05 0.00 5.11; Al 2.02 3.51 -5.11; Al 6.07 3.51 0.00; Al 2.02 -1.17 6.77; Al 0.00 2.34 6.77; Al 2.02 -1.17 -6.77; Al 0.00 2.34 -6.77; Al -2.03 -1.17 6.77; Al -2.03 -1.17 -6.77; Ni -6.06 -3.50 2.58; Ni -6.06 -3.50 -2.58; Ni -4.05 -2.34 5.96; Ni -4.05 -2.34 -5.96; Ni 0.00 0.00 7.58; Ni 0.00 0.00 -7.58; Al 4.05 2.34 -6.78; Al 4.05 2.34 6.78; Ni 4.05 -0.01 7.58; Ni 4.05 -0.01 -7.58; Ni 2.02 3.51 -7.58; Ni 2.02 3.51 7.58; Al 6.07 3.51 -5.11; Al 6.07 3.51 5.11; Al 2.02 1.17 -8.44; Al 2.02 1.17 8.44; Al 0.00 -2.34 8.44; Al -2.03 1.17 8.44; Al -2.03 1.17 -8.44; Al 0.00 -2.34 -8.44; Ni 2.02 -1.17 9.27; Ni 2.02 -1.17 -9.27; Ni 0.00 2.33 9.27; Ni 0.00 2.33 -9.27; Ni -2.03 -1.17 9.27; Ni -2.03 -1.17 -9.27; Al -4.05 -2.34 8.44; Al -4.05 -2.34 -8.44; Al -0.01 0.00 10.04; Al -0.01 0.00 -10.04; Ni 6.07 3.51 -7.58; Ni 6.07 3.51 7.58; Ni 4.04 2.34 -9.28; Ni 4.05 2.34 9.28; Al 4.04 0.00 10.04; Al 4.04 0.00 -10.04; Al 2.02 3.50 -10.04; Al 2.02 3.50 10.04; Ni 2.02 1.17 -10.98; Ni 2.02 1.17 10.98; Ni -2.03 1.16 10.98; Ni -2.03 1.16 -10.98; Ni -0.01 -2.34 10.98; Ni -0.01 -2.34 -10.98; Ni -4.06 -2.34 -10.98; Ni -4.06 -2.34 10.98; Al 2.02 -1.17 -11.80; Al 2.02 -1.17 11.80; Al -0.01 2.33 -11.80; Al -0.01 2.33 11.80; Al -2.03 -1.17 -11.80; Al -2.03 -1.17 11.80; Al 6.07 3.50 10.04; Al 6.07 3.50 -10.04; Ni -0.01 0.00 -12.38; Ni -0.01 0.00 12.38; Al 4.04 2.33 -11.80; Al 4.04 2.33 11.80; Ni 2.02 3.50 -12.38; Ni 2.02 3.50 12.38; Ni 4.04 0.00 -12.38; Ni 4.04 0.00 12.38; Al 2.02 1.16 -13.56; Al -0.01 -2.34 -13.56; Al -2.03 1.16 -13.56; Ni 6.07 3.50 -12.38; Ni 6.07 3.50 12.38; Al -4.06 -2.34 -13.56"}, "run_times": ["relaxations with the learned potential PET-MAD, which propose the guest's sites, 3 runs (128 atoms): 46 to 64 s each on 16 vCPUs (AMD EPYC, Intel Xeon).", "r²SCAN relaxation, 13 runs (128 atoms): 86 to 699 s each on 8 vCPUs (AMD EPYC, Intel Xeon).", "r²SCAN single point, with a search for lower electronic states, in the DFT code (128 atoms): 30 s on one H200.", "r²SCAN single point, with a search for lower electronic states, in the DFT code, 7 runs (128 atoms): 340 to 1,312 s each on 16 vCPUs (AMD EPYC, Intel Xeon).", "PBEsol stresses of the perfect crystal, for its lattice, in the DFT code (2 atoms): 5 s on 16 vCPUs (AMD EPYC).", "PBEsol single point, with a search for lower electronic states, in the DFT code (128 atoms): 26 s on one H200.", "PBEsol single point, with a search for lower electronic states, in the DFT code, 4 runs (128 atoms): 56 to 229 s each on 16 vCPUs (AMD EPYC).", "RPBE stresses of the perfect crystal, for its lattice, in the DFT code (2 atoms): 7 s on 16 vCPUs (AMD EPYC).", "RPBE single point, with a search for lower electronic states, in the DFT code, 3 runs (128 atoms): 24 to 29 s each on one H100.", "RPBE single point, with a search for lower electronic states, in the DFT code, 4 runs (128 atoms): 88 to 372 s each on 16 vCPUs (AMD EPYC, Intel Xeon).", "r²SCAN single point, with a search for lower electronic states, in the DFT code, in which at least one calculation stopped for want of memory (128 atoms): 1,078 s on 16 vCPUs (Intel Xeon).", "r²SCAN single point, with a search for lower electronic states, in the DFT code, 2 runs (128 atoms): 48 to 75 s each on one H100.", "r²SCAN relaxation (128 atoms): 15 s on one H100.", "PBEsol single point, with a search for lower electronic states, in the DFT code, 2 runs (128 atoms): 28 to 38 s each on one H100."]}